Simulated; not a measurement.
{"material": "amorphous Al₀.₇Si₀.₃O₁.₆₅ on 4H-SiC", "family": "amorphous insulators on GaN and silicon carbide", "design": {"channel": "4H-SiC", "host": "Al", "guest": "Si", "share": 0.3, "nitrogen": 0}, "what": "one periodic stack of amorphous Al₀.₇Si₀.₃O₁.₆₅ and 4H-SiC(0001), with two interfaces", "formula": "Al30C120H24O83Si133", "method": "Quenched from the melt with the learned potential PET-MAD, and partly relaxed in r²SCAN with the channel's inner planes held. The barriers use this stack's line-up, HSE06 edges for the channel, and dielectric-dependent PBE0 edges for the vibrating glass. The channel is two mirrored halves, whose backs are capped with hydrogen and face each other across a gap.", "check_against_measurements": {"summary": "Barriers for holes were compared with 18 photoemission values from three groups, mostly of simple oxides on GaN. A change of insulator within one group's values was 0.63 eV off, against 1.03 eV for predicting no change, but among the metal oxides alone it was hardly better than predicting no change. Barriers for electrons failed the same check (1.6 eV off, no better than no change), and oxynitrides, the interface's own dipole and the other properties are unchecked.", "properties": {"barrier for holes": {"bar": "missed, with an error in a change of 0.63 eV, where 0.5 was allowed and predicting no change gives 1.03", "least_change_taken_as_resolved": "0.65 eV"}}, "failed": {"barrier for electrons": "an error in a change of 1.63 eV, against a bar of 0.50 and 1.60 for predicting no change"}}, "caveats": ["The hybrid's gaps of these glasses can miss those of real films by about 2 eV either way. Silica's is 9.9 eV against a measured 8.9 (Afanas'ev and Stesmans, 2000), and MgO's barriers on GaN are 2.3 eV for holes and 0.1 for electrons, against a measured 1.2 and 2.8 (Supardan and colleagues, 2019)."], "caution": "Some of these results are doubtful; see the notes after them.", "against_photoemission": "This very pair wasn't compared. In the check's Al₂O₃ on 4H-SiC, the insulator's conduction edge over the channel's valence edge is 0.82 eV below one group's measured value, and the barrier for holes is 0.71 eV above one group's measured value. This design may miss by another amount.", "quench_ps": 13.8, "barriers_ev": {"electrons": 1.779, "holes": 2.947}, "r2scan_gap_at_one_k_point_ev": 2.481, "largest_force_left_ev_angstrom": 0.147, "structure_from_learned_potential": {"lattice_angstrom": [[9.228, 5.328, 0.0], [-9.228, 5.328, 0.0], [0.0, 0.0, 46.65]], "sites_fractional": [["Si", 0.9989, 0.5066, 0.5867], ["Si", 0.1689, 0.8327, 0.5881], ["Si", 0.0035, 0.0075, 0.5892], ["Si", 0.172, 0.3425, 0.5858], ["Si", 0.3425, 0.6725, 0.5858], ["Si", 0.3372, 0.1686, 0.5933], ["Si", 0.5051, 0.5032, 0.5874], ["Si", 0.6696, 0.8386, 0.5863], ["Si", 0.4969, 0.9982, 0.5862], ["Si", 0.6685, 0.3281, 0.5882], ["Si", 0.8269, 0.6642, 0.5883], ["Si", 0.8365, 0.1706, 0.5865], ["C", 0.1706, 0.6681, 0.5737], ["C", 0.3312, 0.0034, 0.5751], ["C", 0.1728, 0.1724, 0.5758], ["C", 0.3388, 0.5037, 0.5735], ["C", 0.5027, 0.8361, 0.572], ["C", 0.5013, 0.3322, 0.5761], ["C", 0.6675, 0.6698, 0.5733], ["C", 0.8383, 0.005, 0.5738], ["C", 0.6678, 0.1644, 0.5734], ["C", 0.8309, 0.5004, 0.5738], ["C", 0.9991, 0.8345, 0.5765], ["C", 0.002, 0.339, 0.5737], ["Si", 0.1674, 0.6671, 0.5333], ["Si", 0.3324, 0.0014, 0.5342], ["Si", 0.1686, 0.1674, 0.5344], ["Si", 0.3345, 0.5005, 0.5331], ["Si", 0.5003, 0.8338, 0.5326], ["Si", 0.4995, 0.3321, 0.5346], ["Si", 0.6668, 0.6669, 0.5333], ["Si", 0.8343, 0.0009, 0.5335], ["Si", 0.6669, 0.1661, 0.5333], ["Si", 0.8324, 0.5, 0.5336], ["Si", 0.9995, 0.8336, 0.5346], ["Si", 0.0, 0.3342, 0.5332], ["C", 0.1667, 0.5, 0.5201], ["C", 0.3333, 0.8333, 0.5201], ["C", 0.1667, 1.0, 0.5201], ["C", 0.3333, 0.3333, 0.5201], ["C", 0.5, 0.6667, 0.5201], ["C", 0.5, 0.1667, 0.5201], ["C", 0.6667, 0.5, 0.5201], ["C", 0.8333, 0.8333, 0.5201], ["C", 0.6667, 1.0, 0.5201], ["C", 0.8333, 0.3333, 0.5201], ["C", 0.0, 0.6667, 0.5201], ["C", 0.0, 0.1667, 0.5201], ["Si", 0.1667, 0.5, 0.4795], ["Si", 0.3333, 0.8333, 0.4795], ["Si", 0.1667, 1.0, 0.4795], ["Si", 0.3333, 0.3333, 0.4795], ["Si", 0.5, 0.6667, 0.4795], ["Si", 0.5, 0.1667, 0.4795], ["Si", 0.6667, 0.5, 0.4795], ["Si", 0.8333, 0.8333, 0.4795], ["Si", 0.6667, 1.0, 0.4795], ["Si", 0.8333, 0.3333, 0.4795], ["Si", 0.0, 0.6667, 0.4795], ["Si", 0.0, 0.1667, 0.4795], ["C", 0.1667, 0.6667, 0.466], ["C", 0.3333, 0.0, 0.466], ["C", 0.1667, 0.1667, 0.466], ["C", 0.3333, 0.5, 0.466], ["C", 0.5, 0.8333, 0.466], ["C", 0.5, 0.3333, 0.466], ["C", 0.6667, 0.6667, 0.466], ["C", 0.8333, 0.0, 0.466], ["C", 0.6667, 0.1667, 0.466], ["C", 0.8333, 0.5, 0.466], ["C", 0.0, 0.8333, 0.466], ["C", 0.0, 0.3333, 0.466], ["Si", 0.1667, 0.6667, 0.4255], ["Si", 0.3333, 0.0, 0.4255], ["Si", 0.1667, 0.1667, 0.4255], ["Si", 0.3333, 0.5, 0.4255], ["Si", 0.5, 0.8333, 0.4255], ["Si", 0.5, 0.3333, 0.4255], ["Si", 0.6667, 0.6667, 0.4255], ["Si", 0.8333, 0.0, 0.4255], ["Si", 0.6667, 0.1667, 0.4255], ["Si", 0.8333, 0.5, 0.4255], ["Si", 0.0, 0.8333, 0.4255], ["Si", 0.0, 0.3333, 0.4255], ["C", 1.0, 0.5, 0.4121], ["C", 0.1667, 0.8333, 0.4121], ["C", 0.0, 0.0, 0.4121], ["C", 0.1667, 0.3333, 0.4121], ["C", 0.3333, 0.6667, 0.4121], ["C", 0.3333, 0.1667, 0.4121], ["C", 0.5, 0.5, 0.4121], ["C", 0.6667, 0.8333, 0.4121], ["C", 0.5, 1.0, 0.4121], ["C", 0.6667, 0.3333, 0.4121], ["C", 0.8333, 0.6667, 0.4121], ["C", 0.8333, 0.1667, 0.4121], ["Si", 1.0, 0.5, 0.3715], ["Si", 0.1667, 0.8333, 0.3715], ["Si", 0.0, 0.0, 0.3715], ["Si", 0.1667, 0.3333, 0.3715], ["Si", 0.3333, 0.6667, 0.3715], ["Si", 0.3333, 0.1667, 0.3715], ["Si", 0.5, 0.5, 0.3715], ["Si", 0.6667, 0.8333, 0.3715], ["Si", 0.5, 1.0, 0.3715], ["Si", 0.6667, 0.3333, 0.3715], ["Si", 0.8333, 0.6667, 0.3715], ["Si", 0.8333, 0.1667, 0.3715], ["C", 0.1667, 0.6667, 0.358], ["C", 0.3333, 0.0, 0.358], ["C", 0.1667, 0.1667, 0.358], ["C", 0.3333, 0.5, 0.358], ["C", 0.5, 0.8333, 0.358], ["C", 0.5, 0.3333, 0.358], ["C", 0.6667, 0.6667, 0.358], ["C", 0.8333, 0.0, 0.358], ["C", 0.6667, 0.1667, 0.358], ["C", 0.8333, 0.5, 0.358], ["C", 0.0, 0.8333, 0.358], ["C", 0.0, 0.3333, 0.358], ["H", 0.1667, 0.6667, 0.3351], ["H", 0.3333, 0.0, 0.3351], ["H", 0.1667, 0.1667, 0.3351], ["H", 0.3333, 0.5, 0.3351], ["H", 0.5, 0.8333, 0.3351], ["H", 0.5, 0.3333, 0.3351], ["H", 0.6667, 0.6667, 0.3351], ["H", 0.8333, 0.0, 0.3351], ["H", 0.6667, 0.1667, 0.3351], ["H", 0.8333, 0.5, 0.3351], ["H", 0.0, 0.8333, 0.3351], ["H", 0.0, 0.3333, 0.3351], ["Si", 0.9975, 0.5019, 0.0009], ["Si", 0.1628, 0.8386, 0.999], ["Si", 0.9914, 0.0009, 0.9999], ["Si", 0.1656, 0.3386, 0.0011], ["Si", 0.3315, 0.67, 0.0017], ["Si", 0.332, 0.1742, 0.9989], ["Si", 0.5008, 0.5071, 0.001], ["Si", 0.6622, 0.8378, 0.0019], ["Si", 0.4993, 0.0045, 0.9996], ["Si", 0.6654, 0.3376, 0.9991], ["Si", 0.8328, 0.6694, 0.9997], ["Si", 0.8273, 0.1682, 0.9993], ["C", 0.1649, 0.6707, 0.0132], ["C", 0.3317, 0.0056, 0.012], ["C", 0.1633, 0.1689, 0.0123], ["C", 0.332, 0.5031, 0.0145], ["C", 0.4957, 0.8361, 0.0145], ["C", 0.4994, 0.3379, 0.0129], ["C", 0.6675, 0.6722, 0.0138], ["C", 0.8286, 0.0032, 0.014], ["C", 0.6644, 0.1717, 0.0135], ["C", 0.8314, 0.5019, 0.0133], ["C", 0.9971, 0.8369, 0.0133], ["C", 0.9972, 0.334, 0.0132], ["Si", 0.1664, 0.6677, 0.054], ["Si", 0.3332, 0.0013, 0.0533], ["Si", 0.1662, 0.1668, 0.0537], ["Si", 0.3331, 0.5004, 0.0546], ["Si", 0.4992, 0.8338, 0.0546], ["Si", 0.5001, 0.3337, 0.0538], ["Si", 0.6673, 0.6678, 0.0542], ["Si", 0.8325, 0.0005, 0.0542], ["Si", 0.6664, 0.1679, 0.0538], ["Si", 0.8328, 0.4999, 0.0539], ["Si", 0.9994, 0.8339, 0.0538], ["Si", 0.9992, 0.333, 0.054], ["C", 0.1667, 0.5, 0.0673], ["C", 0.3333, 0.8333, 0.0673], ["C", 0.1667, 1.0, 0.0673], ["C", 0.3333, 0.3333, 0.0673], ["C", 0.5, 0.6667, 0.0673], ["C", 0.5, 0.1667, 0.0673], ["C", 0.6667, 0.5, 0.0673], ["C", 0.8333, 0.8333, 0.0673], ["C", 0.6667, 1.0, 0.0673], ["C", 0.8333, 0.3333, 0.0673], ["C", 0.0, 0.6667, 0.0673], ["C", 0.0, 0.1667, 0.0673], ["Si", 0.1667, 0.5, 0.1079], ["Si", 0.3333, 0.8333, 0.1079], ["Si", 0.1667, 1.0, 0.1079], ["Si", 0.3333, 0.3333, 0.1079], ["Si", 0.5, 0.6667, 0.1079], ["Si", 0.5, 0.1667, 0.1079], ["Si", 0.6667, 0.5, 0.1079], ["Si", 0.8333, 0.8333, 0.1079], ["Si", 0.6667, 1.0, 0.1079], ["Si", 0.8333, 0.3333, 0.1079], ["Si", 0.0, 0.6667, 0.1079], ["Si", 0.0, 0.1667, 0.1079], ["C", 0.1667, 0.6667, 0.1215], ["C", 0.3333, 0.0, 0.1215], ["C", 0.1667, 0.1667, 0.1215], ["C", 0.3333, 0.5, 0.1215], ["C", 0.5, 0.8333, 0.1215], ["C", 0.5, 0.3333, 0.1215], ["C", 0.6667, 0.6667, 0.1215], ["C", 0.8333, 0.0, 0.1215], ["C", 0.6667, 0.1667, 0.1215], ["C", 0.8333, 0.5, 0.1215], ["C", 0.0, 0.8333, 0.1215], ["C", 0.0, 0.3333, 0.1215], ["Si", 0.1667, 0.6667, 0.1619], ["Si", 0.3333, 0.0, 0.1619], ["Si", 0.1667, 0.1667, 0.1619], ["Si", 0.3333, 0.5, 0.1619], ["Si", 0.5, 0.8333, 0.1619], ["Si", 0.5, 0.3333, 0.1619], ["Si", 0.6667, 0.6667, 0.1619], ["Si", 0.8333, 0.0, 0.1619], ["Si", 0.6667, 0.1667, 0.1619], ["Si", 0.8333, 0.5, 0.1619], ["Si", 0.0, 0.8333, 0.1619], ["Si", 0.0, 0.3333, 0.1619], ["C", 1.0, 0.5, 0.1753], ["C", 0.1667, 0.8333, 0.1753], ["C", 0.0, 0.0, 0.1753], ["C", 0.1667, 0.3333, 0.1753], ["C", 0.3333, 0.6667, 0.1753], ["C", 0.3333, 0.1667, 0.1753], ["C", 0.5, 0.5, 0.1753], ["C", 0.6667, 0.8333, 0.1753], ["C", 0.5, 1.0, 0.1753], ["C", 0.6667, 0.3333, 0.1753], ["C", 0.8333, 0.6667, 0.1753], ["C", 0.8333, 0.1667, 0.1753], ["Si", 1.0, 0.5, 0.2159], ["Si", 0.1667, 0.8333, 0.2159], ["Si", 0.0, 0.0, 0.2159], ["Si", 0.1667, 0.3333, 0.2159], ["Si", 0.3333, 0.6667, 0.2159], ["Si", 0.3333, 0.1667, 0.2159], ["Si", 0.5, 0.5, 0.2159], ["Si", 0.6667, 0.8333, 0.2159], ["Si", 0.5, 1.0, 0.2159], ["Si", 0.6667, 0.3333, 0.2159], ["Si", 0.8333, 0.6667, 0.2159], ["Si", 0.8333, 0.1667, 0.2159], ["C", 0.1667, 0.6667, 0.2294], ["C", 0.3333, 0.0, 0.2294], ["C", 0.1667, 0.1667, 0.2294], ["C", 0.3333, 0.5, 0.2294], ["C", 0.5, 0.8333, 0.2294], ["C", 0.5, 0.3333, 0.2294], ["C", 0.6667, 0.6667, 0.2294], ["C", 0.8333, 0.0, 0.2294], ["C", 0.6667, 0.1667, 0.2294], ["C", 0.8333, 0.5, 0.2294], ["C", 0.0, 0.8333, 0.2294], ["C", 0.0, 0.3333, 0.2294], ["H", 0.1667, 0.6667, 0.2523], ["H", 0.3333, 0.0, 0.2523], ["H", 0.1667, 0.1667, 0.2523], ["H", 0.3333, 0.5, 0.2523], ["H", 0.5, 0.8333, 0.2523], ["H", 0.5, 0.3333, 0.2523], ["H", 0.6667, 0.6667, 0.2523], ["H", 0.8333, 0.0, 0.2523], ["H", 0.6667, 0.1667, 0.2523], ["H", 0.8333, 0.5, 0.2523], ["H", 0.0, 0.8333, 0.2523], ["H", 0.0, 0.3333, 0.2523], ["Al", 0.5329, 0.5146, 0.9033], ["Al", 0.6435, 0.8676, 0.8955], ["O", 0.0499, 0.7724, 0.7201], ["O", 0.7702, 0.9777, 0.7024], ["O", 0.5071, 0.2843, 0.8502], ["O", 0.2729, 0.2332, 0.6886], ["O", 0.3488, 0.1035, 0.7502], ["O", 0.1731, 0.6135, 0.6614], ["O", 0.5143, 0.0035, 0.9654], ["O", 0.1012, 0.7537, 0.8132], ["Al", 0.5056, 0.292, 0.9364], ["Al", 0.1151, 0.6349, 0.8972], ["O", 0.3599, 0.8306, 0.7834], ["Si", 0.3971, 0.9789, 0.9024], ["O", 0.6397, 0.6485, 0.7769], ["O", 0.0549, 0.2641, 0.6713], ["Al", 0.1587, 0.5092, 0.9493], ["O", 0.3324, 0.6544, 0.9651], ["O", 0.6753, 0.3025, 0.6219], ["O", 0.3987, 0.081, 0.8103], ["O", 0.354, 0.378, 0.8221], ["Al", 0.5123, 0.2117, 0.7795], ["O", 0.9781, 0.8841, 0.9177], ["O", 0.0648, 0.6115, 0.8622], ["O", 0.9007, 0.2537, 0.7626], ["O", 0.9904, 0.9376, 0.688], ["O", 0.328, 0.4894, 0.6744], ["Al", 0.8485, 0.3139, 0.7969], ["O", 0.788, 0.3262, 0.6777], ["O", 0.664, 0.8466, 0.6206], ["O", 0.0011, 0.7172, 0.6661], ["Al", 0.6372, 0.7451, 0.7471], ["O", 0.1656, 0.8084, 0.6227], ["O", 0.6991, 0.3453, 0.7937], ["O", 0.6432, 0.5446, 0.8226], ["O", 0.8337, 0.66, 0.965], ["O", 0.4472, 0.127, 0.9191], ["Al", 0.2585, 0.9061, 0.7948], ["O", 0.1682, 0.3612, 0.6218], ["O", 0.0088, 0.0388, 0.6236], ["O", 0.8679, 0.6284, 0.7711], ["Si", 0.4705, 0.1204, 0.8445], ["O", 0.558, 0.6894, 0.9144], ["O", 0.34, 0.1664, 0.6289], ["O", 0.1207, 0.9367, 0.7792], ["O", 0.9911, 0.4614, 0.8131], ["Si", 0.9511, 0.0073, 0.9305], ["O", 0.6884, 0.9166, 0.7584], ["O", 0.6509, 0.6777, 0.6682], ["Al", 0.0758, 0.8093, 0.9314], ["O", 0.6531, 0.0472, 0.6607], ["O", 0.6385, 0.8379, 0.9661], ["O", 0.4826, 0.9777, 0.6202], ["Al", 0.7409, 0.2256, 0.6463], ["O", 0.797, 0.6429, 0.6232], ["O", 0.1767, 0.3598, 0.9647], ["Si", 0.4955, 0.4263, 0.8408], ["O", 0.1821, 0.5371, 0.9138], ["Si", 0.2011, 0.3329, 0.6904], ["Al", 0.7209, 0.0829, 0.766], ["Al", 0.9657, 0.7828, 0.7946], ["O", 0.0048, 0.4983, 0.9658], ["O", 0.9712, 0.6233, 0.9198], ["Al", 0.8071, 0.5246, 0.9405], ["O", 0.4937, 0.3675, 0.7747], ["O", 0.5008, 0.7992, 0.6744], ["O", 0.3901, 0.3623, 0.9204], ["Al", 0.6786, 0.5033, 0.7854], ["O", 0.5039, 0.5276, 0.9664], ["O", 0.8602, 0.831, 0.8136], ["Si", 0.8925, 0.9422, 0.7134], ["Si", 0.6794, 0.3766, 0.69], ["O", 0.365, 0.0046, 0.8688], ["O", 0.3665, 0.6764, 0.6213], ["O", 0.3582, 0.5717, 0.7815], ["O", 0.513, 0.5123, 0.6225], ["O", 0.86, 0.1923, 0.6228], ["Al", 0.054, 0.2542, 0.748], ["Al", 0.502, 0.6742, 0.9504], ["O", 0.9737, 0.0019, 0.9655], ["Si", 0.101, 0.6101, 0.8292], ["Al", 0.2505, 0.5271, 0.6441], ["Al", 0.6635, 0.9859, 0.8321], ["O", 0.5537, 0.8003, 0.8139], ["O", 0.234, 0.8328, 0.9097], ["Al", 0.2343, 0.2646, 0.9403], ["O", 0.6649, 0.3516, 0.9631], ["O", 0.5958, 0.142, 0.7565], ["Al", 0.8738, 0.6532, 0.7323], ["O", 0.0789, 0.1639, 0.9213], ["O", 0.1549, 0.841, 0.9648], ["Si", 0.0828, 0.8508, 0.6888], ["O", 0.1913, 0.2511, 0.7705], ["O", 0.2509, 0.9691, 0.6821], ["O", 0.6959, 0.9031, 0.861], ["O", 0.8098, 0.1524, 0.9648], ["Al", 0.497, 0.6389, 0.6877], ["O", 0.5068, 0.5214, 0.8679], ["O", 0.8099, 0.7839, 0.7298], ["O", 0.5171, 0.2225, 0.6962], ["Al", 0.6761, 0.7262, 0.8116], ["Al", 0.3432, 0.1479, 0.6677], ["Si", 0.6545, 0.5737, 0.6443], ["Al", 0.5283, 0.8629, 0.6379], ["Al", 0.1759, 0.0866, 0.7561], ["O", 0.6255, 0.4357, 0.6636], ["Al", 0.3513, 0.4044, 0.7853], ["O", 0.6063, 0.0989, 0.8463], ["O", 0.7855, 0.9783, 0.9215], ["O", 0.532, 0.9397, 0.9102], ["Si", 0.3828, 0.7092, 0.7997], ["Si", 0.6165, 0.956, 0.6902], ["O", 0.6538, 0.4601, 0.9177], ["Al", 0.6614, 0.0091, 0.9464], ["O", 0.5045, 0.6445, 0.7235], ["O", 0.1593, 0.3664, 0.7212], ["O", 0.3367, 0.2051, 0.9635], ["O", 0.9925, 0.5248, 0.6217], ["Al", 0.4765, 0.0982, 0.7255], ["O", 0.7474, 0.4866, 0.717], ["O", 0.2705, 0.654, 0.8268], ["O", 0.0111, 0.0668, 0.7368], ["Al", 0.0171, 0.192, 0.6379], ["O", 0.7587, 0.1162, 0.804], ["O", 0.5216, 0.9751, 0.7135], ["Si", 0.0805, 0.6657, 0.6434]]}, "structure_after_r2scan": {"lattice_angstrom": [[9.228, 5.328, 0.0], [-9.228, 5.328, 0.0], [0.0, 0.0, 46.65]], "sites_fractional": [["Si", 0.9985, 0.5021, 0.5863], ["Si", 0.167, 0.8276, 0.5881], ["Si", 0.0031, 0.0046, 0.5888], ["Si", 0.1712, 0.3391, 0.5856], ["Si", 0.3428, 0.6691, 0.5858], ["Si", 0.334, 0.1642, 0.5895], ["Si", 0.5057, 0.4983, 0.5879], ["Si", 0.6696, 0.8356, 0.5865], ["Si", 0.4969, 0.995, 0.5864], ["Si", 0.6678, 0.3247, 0.588], ["Si", 0.8268, 0.6599, 0.5885], ["Si", 0.8357, 0.1672, 0.5862], ["C", 0.1706, 0.6647, 0.5737], ["C", 0.3305, 0.9978, 0.5745], ["C", 0.1704, 0.1695, 0.5746], ["C", 0.3393, 0.5005, 0.5738], ["C", 0.5026, 0.8335, 0.5721], ["C", 0.5016, 0.3295, 0.5752], ["C", 0.6672, 0.6666, 0.5738], ["C", 0.8376, 0.0018, 0.5737], ["C", 0.667, 0.1612, 0.5734], ["C", 0.8309, 0.4972, 0.5737], ["C", 0.9988, 0.8317, 0.5767], ["C", 0.0015, 0.3355, 0.5736], ["Si", 0.1676, 0.6665, 0.5334], ["Si", 0.3324, 0.9996, 0.5339], ["Si", 0.1676, 0.167, 0.5339], ["Si", 0.3348, 0.5, 0.5332], ["Si", 0.5003, 0.8334, 0.5328], ["Si", 0.5002, 0.3323, 0.5342], ["Si", 0.6667, 0.6664, 0.5336], ["Si", 0.8341, 0.0003, 0.5335], ["Si", 0.6667, 0.1654, 0.5333], ["Si", 0.8322, 0.4994, 0.5336], ["Si", 0.9993, 0.833, 0.5346], ["Si", 0.9999, 0.3337, 0.5331], ["C", 0.1667, 0.5, 0.5201], ["C", 0.3333, 0.8333, 0.5201], ["C", 0.1667, 1.0, 0.5201], ["C", 0.3333, 0.3333, 0.5201], ["C", 0.5, 0.6667, 0.5201], ["C", 0.5, 0.1667, 0.5201], ["C", 0.6667, 0.5, 0.5201], ["C", 0.8333, 0.8333, 0.5201], ["C", 0.6667, 1.0, 0.5201], ["C", 0.8333, 0.3333, 0.5201], ["C", 0.0, 0.6667, 0.5201], ["C", 0.0, 0.1667, 0.5201], ["Si", 0.1667, 0.5, 0.4795], ["Si", 0.3333, 0.8333, 0.4795], ["Si", 0.1667, 1.0, 0.4795], ["Si", 0.3333, 0.3333, 0.4795], ["Si", 0.5, 0.6667, 0.4795], ["Si", 0.5, 0.1667, 0.4795], ["Si", 0.6667, 0.5, 0.4795], ["Si", 0.8333, 0.8333, 0.4795], ["Si", 0.6667, 1.0, 0.4795], ["Si", 0.8333, 0.3333, 0.4795], ["Si", 0.0, 0.6667, 0.4795], ["Si", 0.0, 0.1667, 0.4795], ["C", 0.1667, 0.6667, 0.466], ["C", 0.3333, 0.0, 0.466], ["C", 0.1667, 0.1667, 0.466], ["C", 0.3333, 0.5, 0.466], ["C", 0.5, 0.8333, 0.466], ["C", 0.5, 0.3333, 0.466], ["C", 0.6667, 0.6667, 0.466], ["C", 0.8333, 0.0, 0.466], ["C", 0.6667, 0.1667, 0.466], ["C", 0.8333, 0.5, 0.466], ["C", 0.0, 0.8333, 0.466], ["C", 0.0, 0.3333, 0.466], ["Si", 0.1667, 0.6667, 0.4255], ["Si", 0.3333, 0.0, 0.4255], ["Si", 0.1667, 0.1667, 0.4255], ["Si", 0.3333, 0.5, 0.4255], ["Si", 0.5, 0.8333, 0.4255], ["Si", 0.5, 0.3333, 0.4255], ["Si", 0.6667, 0.6667, 0.4255], ["Si", 0.8333, 0.0, 0.4255], ["Si", 0.6667, 0.1667, 0.4255], ["Si", 0.8333, 0.5, 0.4255], ["Si", 0.0, 0.8333, 0.4255], ["Si", 0.0, 0.3333, 0.4255], ["C", 1.0, 0.5, 0.4121], ["C", 0.1667, 0.8333, 0.4121], ["C", 0.0, 0.0, 0.4121], ["C", 0.1667, 0.3333, 0.4121], ["C", 0.3333, 0.6667, 0.4121], ["C", 0.3333, 0.1667, 0.4121], ["C", 0.5, 0.5, 0.4121], ["C", 0.6667, 0.8333, 0.4121], ["C", 0.5, 1.0, 0.4121], ["C", 0.6667, 0.3333, 0.4121], ["C", 0.8333, 0.6667, 0.4121], ["C", 0.8333, 0.1667, 0.4121], ["Si", 1.0, 0.5, 0.3715], ["Si", 0.1667, 0.8333, 0.3715], ["Si", 0.0, 0.0, 0.3715], ["Si", 0.1667, 0.3333, 0.3715], ["Si", 0.3333, 0.6667, 0.3715], ["Si", 0.3333, 0.1667, 0.3715], ["Si", 0.5, 0.5, 0.3715], ["Si", 0.6667, 0.8333, 0.3715], ["Si", 0.5, 1.0, 0.3715], ["Si", 0.6667, 0.3333, 0.3715], ["Si", 0.8333, 0.6667, 0.3715], ["Si", 0.8333, 0.1667, 0.3715], ["C", 0.1667, 0.6667, 0.358], ["C", 0.3333, 0.0, 0.358], ["C", 0.1667, 0.1667, 0.358], ["C", 0.3333, 0.5, 0.358], ["C", 0.5, 0.8333, 0.358], ["C", 0.5, 0.3333, 0.358], ["C", 0.6667, 0.6667, 0.358], ["C", 0.8333, 0.0, 0.358], ["C", 0.6667, 0.1667, 0.358], ["C", 0.8333, 0.5, 0.358], ["C", 0.0, 0.8333, 0.358], ["C", 0.0, 0.3333, 0.358], ["H", 0.1667, 0.6667, 0.3351], ["H", 0.3333, 0.0, 0.3351], ["H", 0.1667, 0.1667, 0.3351], ["H", 0.3333, 0.5, 0.3351], ["H", 0.5, 0.8333, 0.3351], ["H", 0.5, 0.3333, 0.3351], ["H", 0.6667, 0.6667, 0.3351], ["H", 0.8333, 0.0, 0.3351], ["H", 0.6667, 0.1667, 0.3351], ["H", 0.8333, 0.5, 0.3351], ["H", 0.0, 0.8333, 0.3351], ["H", 0.0, 0.3333, 0.3351], ["Si", 0.9972, 0.4985, 0.0009], ["Si", 0.1633, 0.8357, 0.999], ["Si", 0.9921, 0.9976, 0.0], ["Si", 0.1661, 0.3349, 0.0013], ["Si", 0.3318, 0.6671, 0.0018], ["Si", 0.3324, 0.1706, 0.9991], ["Si", 0.5003, 0.5033, 0.001], ["Si", 0.6625, 0.834, 0.0018], ["Si", 0.5, 0.0012, 0.9996], ["Si", 0.6655, 0.3338, 0.9996], ["Si", 0.8333, 0.6661, 0.9995], ["Si", 0.8279, 0.1652, 0.9993], ["C", 0.1649, 0.668, 0.0131], ["C", 0.3323, 0.0026, 0.012], ["C", 0.1635, 0.1658, 0.0125], ["C", 0.332, 0.5002, 0.0146], ["C", 0.4962, 0.8332, 0.0145], ["C", 0.4993, 0.3349, 0.013], ["C", 0.6678, 0.669, 0.0136], ["C", 0.8291, 0.0001, 0.0139], ["C", 0.6648, 0.1687, 0.0136], ["C", 0.8316, 0.4991, 0.0135], ["C", 0.9974, 0.834, 0.0133], ["C", 0.9977, 0.3314, 0.0132], ["Si", 0.1664, 0.6672, 0.0539], ["Si", 0.3333, 0.0007, 0.0533], ["Si", 0.1661, 0.1662, 0.0537], ["Si", 0.3331, 0.5, 0.0546], ["Si", 0.499, 0.8333, 0.0545], ["Si", 0.5, 0.3333, 0.0538], ["Si", 0.6675, 0.6673, 0.0541], ["Si", 0.8324, 0.9998, 0.0541], ["Si", 0.6664, 0.1672, 0.0538], ["Si", 0.8329, 0.4995, 0.0539], ["Si", 0.9993, 0.8333, 0.0537], ["Si", 0.9991, 0.3324, 0.0539], ["C", 0.1667, 0.5, 0.0673], ["C", 0.3333, 0.8333, 0.0673], ["C", 0.1667, 1.0, 0.0673], ["C", 0.3333, 0.3333, 0.0673], ["C", 0.5, 0.6667, 0.0673], ["C", 0.5, 0.1667, 0.0673], ["C", 0.6667, 0.5, 0.0673], ["C", 0.8333, 0.8333, 0.0673], ["C", 0.6667, 1.0, 0.0673], ["C", 0.8333, 0.3333, 0.0673], ["C", 0.0, 0.6667, 0.0673], ["C", 0.0, 0.1667, 0.0673], ["Si", 0.1667, 0.5, 0.1079], ["Si", 0.3333, 0.8333, 0.1079], ["Si", 0.1667, 1.0, 0.1079], ["Si", 0.3333, 0.3333, 0.1079], ["Si", 0.5, 0.6667, 0.1079], ["Si", 0.5, 0.1667, 0.1079], ["Si", 0.6667, 0.5, 0.1079], ["Si", 0.8333, 0.8333, 0.1079], ["Si", 0.6667, 1.0, 0.1079], ["Si", 0.8333, 0.3333, 0.1079], ["Si", 0.0, 0.6667, 0.1079], ["Si", 0.0, 0.1667, 0.1079], ["C", 0.1667, 0.6667, 0.1215], ["C", 0.3333, 0.0, 0.1215], ["C", 0.1667, 0.1667, 0.1215], ["C", 0.3333, 0.5, 0.1215], ["C", 0.5, 0.8333, 0.1215], ["C", 0.5, 0.3333, 0.1215], ["C", 0.6667, 0.6667, 0.1215], ["C", 0.8333, 0.0, 0.1215], ["C", 0.6667, 0.1667, 0.1215], ["C", 0.8333, 0.5, 0.1215], ["C", 0.0, 0.8333, 0.1215], ["C", 0.0, 0.3333, 0.1215], ["Si", 0.1667, 0.6667, 0.1619], ["Si", 0.3333, 0.0, 0.1619], ["Si", 0.1667, 0.1667, 0.1619], ["Si", 0.3333, 0.5, 0.1619], ["Si", 0.5, 0.8333, 0.1619], ["Si", 0.5, 0.3333, 0.1619], ["Si", 0.6667, 0.6667, 0.1619], ["Si", 0.8333, 0.0, 0.1619], ["Si", 0.6667, 0.1667, 0.1619], ["Si", 0.8333, 0.5, 0.1619], ["Si", 0.0, 0.8333, 0.1619], ["Si", 0.0, 0.3333, 0.1619], ["C", 1.0, 0.5, 0.1753], ["C", 0.1667, 0.8333, 0.1753], ["C", 0.0, 0.0, 0.1753], ["C", 0.1667, 0.3333, 0.1753], ["C", 0.3333, 0.6667, 0.1753], ["C", 0.3333, 0.1667, 0.1753], ["C", 0.5, 0.5, 0.1753], ["C", 0.6667, 0.8333, 0.1753], ["C", 0.5, 1.0, 0.1753], ["C", 0.6667, 0.3333, 0.1753], ["C", 0.8333, 0.6667, 0.1753], ["C", 0.8333, 0.1667, 0.1753], ["Si", 1.0, 0.5, 0.2159], ["Si", 0.1667, 0.8333, 0.2159], ["Si", 0.0, 0.0, 0.2159], ["Si", 0.1667, 0.3333, 0.2159], ["Si", 0.3333, 0.6667, 0.2159], ["Si", 0.3333, 0.1667, 0.2159], ["Si", 0.5, 0.5, 0.2159], ["Si", 0.6667, 0.8333, 0.2159], ["Si", 0.5, 1.0, 0.2159], ["Si", 0.6667, 0.3333, 0.2159], ["Si", 0.8333, 0.6667, 0.2159], ["Si", 0.8333, 0.1667, 0.2159], ["C", 0.1667, 0.6667, 0.2294], ["C", 0.3333, 0.0, 0.2294], ["C", 0.1667, 0.1667, 0.2294], ["C", 0.3333, 0.5, 0.2294], ["C", 0.5, 0.8333, 0.2294], ["C", 0.5, 0.3333, 0.2294], ["C", 0.6667, 0.6667, 0.2294], ["C", 0.8333, 0.0, 0.2294], ["C", 0.6667, 0.1667, 0.2294], ["C", 0.8333, 0.5, 0.2294], ["C", 0.0, 0.8333, 0.2294], ["C", 0.0, 0.3333, 0.2294], ["H", 0.1667, 0.6667, 0.2523], ["H", 0.3333, 0.0, 0.2523], ["H", 0.1667, 0.1667, 0.2523], ["H", 0.3333, 0.5, 0.2523], ["H", 0.5, 0.8333, 0.2523], ["H", 0.5, 0.3333, 0.2523], ["H", 0.6667, 0.6667, 0.2523], ["H", 0.8333, 0.0, 0.2523], ["H", 0.6667, 0.1667, 0.2523], ["H", 0.8333, 0.5, 0.2523], ["H", 0.0, 0.8333, 0.2523], ["H", 0.0, 0.3333, 0.2523], ["Al", 0.5392, 0.5047, 0.9035], ["Al", 0.6509, 0.8571, 0.8967], ["O", 0.0749, 0.7768, 0.7205], ["O", 0.7809, 0.9664, 0.7027], ["O", 0.5332, 0.2672, 0.8511], ["O", 0.282, 0.22, 0.6848], ["O", 0.3661, 0.0753, 0.7536], ["O", 0.1769, 0.6062, 0.661], ["O", 0.5171, 0.999, 0.9654], ["O", 0.1268, 0.7375, 0.8136], ["Al", 0.5089, 0.2831, 0.9369], ["Al", 0.1209, 0.6263, 0.898], ["O", 0.3788, 0.8079, 0.7844], ["Si", 0.4025, 0.9678, 0.9036], ["O", 0.6598, 0.6285, 0.7765], ["O", 0.0613, 0.2519, 0.6717], ["Al", 0.1583, 0.502, 0.95], ["O", 0.332, 0.6495, 0.9652], ["O", 0.6722, 0.2978, 0.6219], ["O", 0.4163, 0.0624, 0.8116], ["O", 0.3723, 0.3482, 0.8228], ["Al", 0.5368, 0.1939, 0.7828], ["O", 0.9832, 0.8786, 0.9176], ["O", 0.0808, 0.6, 0.8627], ["O", 0.9239, 0.2351, 0.7644], ["O", 0.9963, 0.9249, 0.6872], ["O", 0.3332, 0.4811, 0.6743], ["Al", 0.8742, 0.2977, 0.7986], ["O", 0.8053, 0.3251, 0.6765], ["O", 0.6662, 0.8462, 0.6206], ["O", 0.9961, 0.6962, 0.6669], ["Al", 0.6539, 0.7277, 0.7474], ["O", 0.16, 0.7992, 0.6227], ["O", 0.7259, 0.3308, 0.7952], ["O", 0.6598, 0.5233, 0.8227], ["O", 0.836, 0.6537, 0.9649], ["O", 0.4535, 0.1185, 0.9194], ["Al", 0.2815, 0.8915, 0.7935], ["O", 0.1674, 0.3571, 0.6218], ["O", 0.0126, 0.0391, 0.6233], ["O", 0.8928, 0.6168, 0.7725], ["Si", 0.4849, 0.0996, 0.8456], ["O", 0.5593, 0.678, 0.9145], ["O", 0.3275, 0.1555, 0.6245], ["O", 0.1358, 0.9174, 0.7804], ["O", 0.0179, 0.4455, 0.8143], ["Si", 0.9562, 0.0016, 0.9307], ["O", 0.7105, 0.8988, 0.7598], ["O", 0.6545, 0.6673, 0.6675], ["Al", 0.0777, 0.8012, 0.9315], ["O", 0.6569, 0.0415, 0.6617], ["O", 0.6377, 0.8309, 0.966], ["O", 0.4846, 0.9746, 0.6207], ["Al", 0.7379, 0.2197, 0.6462], ["O", 0.7979, 0.6317, 0.6233], ["O", 0.1775, 0.3536, 0.9649], ["Si", 0.5154, 0.4056, 0.8416], ["O", 0.1858, 0.5267, 0.9146], ["Si", 0.2112, 0.3209, 0.6895], ["Al", 0.7462, 0.064, 0.7689], ["Al", 0.9877, 0.7659, 0.7972], ["O", 0.0028, 0.4921, 0.9657], ["O", 0.9749, 0.6157, 0.9197], ["Al", 0.8119, 0.5159, 0.9413], ["O", 0.517, 0.347, 0.7756], ["O", 0.5088, 0.7912, 0.6745], ["O", 0.3941, 0.3532, 0.9202], ["Al", 0.7022, 0.4854, 0.7855], ["O", 0.502, 0.5213, 0.9663], ["O", 0.8766, 0.8091, 0.8153], ["Si", 0.9036, 0.9303, 0.7138], ["Si", 0.704, 0.3756, 0.6928], ["O", 0.374, 0.9895, 0.8697], ["O", 0.3706, 0.6724, 0.6214], ["O", 0.3778, 0.549, 0.7837], ["O", 0.5161, 0.4973, 0.6231], ["O", 0.8577, 0.1875, 0.6226], ["Al", 0.0763, 0.2375, 0.7488], ["Al", 0.5007, 0.6672, 0.9503], ["O", 0.9754, 0.9957, 0.9655], ["Si", 0.1249, 0.5959, 0.8303], ["Al", 0.257, 0.5221, 0.644], ["Al", 0.684, 0.9655, 0.8335], ["O", 0.5749, 0.7801, 0.8148], ["O", 0.238, 0.8234, 0.9106], ["Al", 0.2381, 0.2602, 0.9404], ["O", 0.6662, 0.3447, 0.9636], ["O", 0.6164, 0.1166, 0.761], ["Al", 0.9032, 0.6532, 0.7343], ["O", 0.0831, 0.1584, 0.9213], ["O", 0.1568, 0.8373, 0.9648], ["Si", 0.0851, 0.8346, 0.688], ["O", 0.2141, 0.232, 0.7704], ["O", 0.2458, 0.9474, 0.6764], ["O", 0.7133, 0.8857, 0.8629], ["O", 0.8117, 0.1492, 0.9647], ["Al", 0.5047, 0.6301, 0.6878], ["O", 0.5221, 0.5036, 0.8678], ["O", 0.8268, 0.7724, 0.73], ["O", 0.5648, 0.2376, 0.7073], ["Al", 0.6941, 0.7038, 0.8116], ["Al", 0.2925, 0.1089, 0.6597], ["Si", 0.658, 0.5568, 0.6452], ["Al", 0.5307, 0.8593, 0.6383], ["Al", 0.1936, 0.0646, 0.757], ["O", 0.6374, 0.4277, 0.6666], ["Al", 0.3731, 0.3819, 0.7864], ["O", 0.6142, 0.0682, 0.8469], ["O", 0.7904, 0.9716, 0.9222], ["O", 0.5367, 0.9281, 0.9111], ["Si", 0.4029, 0.6888, 0.8013], ["Si", 0.6261, 0.9468, 0.6907], ["O", 0.6594, 0.4507, 0.9182], ["Al", 0.6646, 0.0026, 0.947], ["O", 0.5199, 0.636, 0.7235], ["O", 0.1777, 0.3485, 0.7215], ["O", 0.3384, 0.199, 0.9636], ["O", 0.9933, 0.5157, 0.6214], ["Al", 0.5078, 0.0924, 0.7297], ["O", 0.7885, 0.4942, 0.7177], ["O", 0.294, 0.6373, 0.8289], ["O", 0.0292, 0.0509, 0.7369], ["Al", 0.0147, 0.1892, 0.6377], ["O", 0.7864, 0.1003, 0.8067], ["O", 0.5309, 0.9602, 0.7148], ["Si", 0.0799, 0.6541, 0.6433]]}, "definitions": "The barrier for holes is the channel's valence edge less the insulator's, and that for electrons is the insulator's conduction edge less the channel's. By our own rule, the glass's valence edge passes over one filled level for every 20 anions, which in oxides usually puts it 0.2 to 0.7 eV under the highest, and with nitrogen can put it further. Its conduction edge passes over up to as many empty levels that are spread over fewer than ten atoms.", "notes_on_the_results": {"known_limit": "Against 12 measured cases on GaN and SiC, ten of this method's conduction edges were within about 0.8 eV, as often high as low. MgO's was about 3 eV too low, and that of an oxide of Al and Ti 1.5 eV too high. So a change in the barrier for electrons between insulators was no better than predicting none. "}, "run_times": ["r²SCAN and HSE06 on the channel's crystal (8 atoms): 8 s on 16 vCPUs (Intel Xeon).", "melt, quench and vibrations of the glass with PET-MAD, 6 runs (122 atoms): 1,939 to 2,261 s each on 4 vCPUs (AMD EPYC, Intel Xeon).", "r²SCAN relaxation of the glass in the DFT code, 6 runs (122 atoms): 97 to 336 s each on 16 vCPUs (AMD EPYC, Intel Xeon).", "levels of the glass in the DFT code, once with HSE06 and twice with dielectric-dependent PBE0, 6 runs (122 atoms): 254 to 381 s each on 16 vCPUs (Intel Xeon).", "melt and quench of the insulator on the channel with PET-MAD, 10 runs (294 atoms): 681 to 2,397 s each on 16 vCPUs (AMD EPYC, Intel Xeon).", "r²SCAN relaxation of the stack in the DFT code, 10 runs (390 atoms): 151 to 297 s each on 16 vCPUs (AMD EPYC, Intel Xeon)."]}